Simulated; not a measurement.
{"material": "amorphous SiO₂/largely crystalline HfO₂ with an oxide layer of 50% Ho and 50% Tl", "family": "dipole layers between amorphous silica and largely crystalline hafnia", "design": {"dopant": "Ho", "codopant": "Tl", "share": 50}, "added_cations_1e14_per_cm2": {"Ho": 3.63, "Tl": 3.63}, "method": "Learned potentials made this structure. NEP89 quenched the two films, and PET-MAD relaxed them, and then, with every mass set to 25 u, melted the middle of the stack at 5000 K, held it at 3200 K for 4.5 ps, cooled it to 1400 K in 9 ps and then to 100 K, and relaxed it. r²SCAN in our DFT code at 500 eV (PAW, Γ point, dipole correction) then relaxed it for up to 12 steps, towards 0.12 eV/Å. Atoms tagged 0 stayed where the potentials put them, and those tagged 2 moved as one body. The undoped stacks' and crystalline oxides' values were calculated beforehand in our DFT code, with the same PAW files. A threshold shift is the vacuum step of a blank, which is the same stack with a layer of HfO₂, less this stack's. The learned potential is poor for open 4f shells, so it melted Y in place of Ho, and only the DFT relaxation tells the two apart. There Ho is trivalent, with its 4f electrons held in the core, so their levels are left out of the gap.", "check_against_measurements": "This method missed its check: for six elements, differences between mean shifts were 0.32 V off, where 0.25 was allowed and predicting no change gives 0.44. That supports a large change's direction, and not its size. The other quantities are unchecked. No measured shift was compared for Ho. No measured shift was compared for Tl.", "limits": "There is no silicon channel, gate metal or fixed charge, and the layer was put at the interface by hand. The potentials have no explicit long-range electrostatics. PET-MAD's energies favour large dipoles more than r²SCAN's do, so it probably exaggerates differences between layers. The slab's free faces can set its gap. The melt's height is fixed by an assumed volume for each oxide, which the added thickness mostly repeats.", "note": "This is one small glass. Its step scatters from glass to glass by 0.6 to 1.2 V, depending on the layer, so only the mean of many is a prediction. A state's shares are as our DFT code divides it among the atoms, and another division would give other shares.", "caution": "Some of these results are doubtful; see the notes after them.", "zero_of_the_shifts": "The blank only adds HfO₂ to HfO₂, which should shift nothing, yet its vacuum step lies 0.26 ± 0.05 V from that of the stack with no layer, for an unknown cause. So the zero of these shifts is unsure by about that much, and those from the blank were mostly more negative than the measured ones.", "threshold_shift_of_all_cells_V": {"mean": -0.807, "standard_error": 0.076, "cells": 126, "mean_from_the_stack_with_no_layer": -0.536}, "r2SCAN": {"vacuum_step_hafnia_less_silica_eV": -0.837, "slab_gap_eV": 3.572, "highest_filled_state_shares": {"Si": 0.01, "O": 0.72, "Hf": 0.01, "Ho": 0.02, "Tl": 0.24}, "lowest_empty_state_shares": {"Si": 0.01, "O": 0.35, "Hf": 0.03, "Ho": 0.04, "Tl": 0.57}, "threshold_shift_V": -0.536, "largest_force_left_eV_per_angstrom": 0.787, "dopants": {"Ho": {"effective_coordination_number": 5.66, "oxygen_bond_angstrom": 2.272, "share_of_its_oxygens_on_Si": 0.18, "share_of_its_oxygens_on_Hf": 0.86}, "Tl": {"effective_coordination_number": 2.76, "oxygen_bond_angstrom": 2.576, "share_of_its_oxygens_on_Si": 0.3, "share_of_its_oxygens_on_Hf": 0.6}}, "Si_O_Si_bridges": 45, "oxygens_on_one_Si": 6, "O_O_bonds": 0}, "structure_from_the_learned_potentials": {"cell_angstrom": [10.5, 10.5, 29.0], "elements": "Si Si Si O Si O Si O O O O Si Si Si Si O O Si O Si Si O O Si O Si O O Si O O Si O Si O Si Si O Si Si Si O O O O O O O O Si O O O O Si O O O O O O O O O O O O O O O O O O Hf Hf O O O O O O O O O Hf O O O O O O O O Hf O O O Hf O Hf O O Hf O Hf Hf Hf O O O Hf O O Hf Hf O O Hf O O Hf Hf O O O Hf Hf O O Hf Hf O Hf O O O O Hf Hf O O Hf O O Ho O O Tl O O Tl O Ho Ho O O O Tl Tl Ho", "tags": "1011110001110111010111011010011010000100011100000101010010010000010101112111121121112221222121112212112211222222221122221121211112112121121212211111111111111111", "positions_angstrom": [[3.042, 7.168, 11.141], [4.583, 10.281, 6.116], [5.776, 6.196, 11.04], [7.616, 9.778, 14.093], [9.034, 9.411, 13.438], [8.478, 3.987, 10.055], [7.96, 3.932, 8.502], [3.571, 0.845, 5.359], [2.392, 4.998, 7.621], [0.825, 0.488, 11.177], [5.961, 6.96, 9.634], [8.697, 6.719, 11.966], [2.43, 1.911, 5.875], [1.764, 9.93, 10.355], [4.676, 3.226, 10.511], [2.885, 0.423, 9.681], [4.439, 0.126, 7.719], [1.999, 4.463, 11.786], [9.932, 1.533, 7.375], [9.568, 3.905, 11.267], [9.744, 0.891, 11.211], [4.519, 6.916, 11.81], [4.771, 2.489, 8.897], [0.066, 0.627, 15.448], [5.575, 4.617, 10.702], [3.667, 1.329, 8.521], [3.203, 6.638, 9.622], [2.744, 3.464, 5.447], [8.448, 7.494, 6.673], [9.11, 7.772, 13.155], [2.585, 8.754, 11.202], [3.612, 7.319, 6.404], [2.094, 4.035, 13.326], [7.721, 10.218, 5.935], [0.664, 5.128, 5.755], [2.115, 6.365, 8.452], [6.062, 6.389, 8.142], [9.452, 2.368, 11.857], [2.249, 4.91, 5.996], [8.604, 1.15, 8.228], [9.87, 1.815, 5.771], [3.167, 3.808, 10.832], [0.664, 9.043, 9.502], [9.261, 7.376, 10.583], [9.361, 3.34, 5.434], [0.924, 1.578, 5.306], [7.606, 2.42, 8.044], [9.434, 7.773, 7.951], [8.337, 8.736, 5.633], [10.235, 7.702, 9.327], [4.711, 6.505, 7.282], [5.162, 2.137, 11.546], [7.852, 10.403, 7.548], [9.01, 10.202, 12.012], [9.651, 4.77, 6.177], [9.295, 4.494, 7.75], [0.682, 6.403, 9.157], [6.132, 10.405, 5.59], [3.072, 6.178, 5.347], [9.238, 5.194, 12.243], [4.128, 8.732, 5.817], [7.008, 7.414, 7.367], [8.808, 6.131, 5.843], [6.715, 4.896, 8.132], [2.352, 7.602, 7.413], [10.335, 9.966, 14.286], [8.712, 0.802, 5.192], [2.026, 6.135, 11.85], [2.51, 1.845, 7.503], [9.028, 0.868, 9.749], [7.079, 6.539, 11.937], [0.643, 4.058, 10.961], [8.518, 1.549, 23.735], [2.898, 6.766, 19.564], [8.179, 10.207, 19.768], [0.895, 0.083, 16.776], [4.346, 8.527, 20.119], [8.487, 3.3, 21.781], [1.854, 1.373, 19.487], [1.783, 4.97, 19.838], [0.833, 8.535, 23.808], [7.038, 5.044, 19.825], [9.609, 4.959, 20.115], [1.49, 6.634, 17.979], [4.642, 5.038, 22.265], [8.521, 8.542, 23.744], [8.485, 10.289, 21.789], [9.521, 10.422, 18.351], [5.762, 3.291, 21.968], [3.272, 1.542, 23.747], [8.49, 6.8, 21.779], [7.079, 1.52, 19.895], [0.517, 6.794, 21.979], [3.002, 3.284, 19.559], [6.906, 6.86, 17.866], [4.21, 6.978, 18.028], [3.273, 8.533, 23.735], [7.231, 6.791, 23.361], [4.252, 5.023, 19.918], [9.897, 5.046, 22.266], [4.247, 3.007, 18.032], [10.134, 5.15, 16.197], [7.226, 3.295, 23.361], [3.238, 6.771, 21.787], [5.6, 8.504, 18.313], [3.113, 10.257, 19.731], [9.898, 8.541, 22.278], [3.232, 10.294, 21.79], [3.233, 3.282, 21.781], [3.271, 5.029, 23.741], [9.898, 1.543, 22.273], [0.831, 1.544, 23.803], [0.828, 5.044, 23.799], [7.229, 10.293, 23.369], [8.452, 6.435, 16.425], [9.394, 6.593, 18.199], [0.51, 3.293, 21.982], [1.982, 10.289, 23.378], [6.082, 8.539, 23.793], [0.511, 10.291, 21.995], [8.117, 3.327, 19.727], [0.312, 5.007, 18.413], [6.076, 5.042, 23.79], [9.679, 1.669, 20.158], [8.518, 5.05, 23.732], [0.204, 1.578, 18.372], [5.662, 1.517, 18.37], [4.299, 10.316, 18.103], [8.775, 8.407, 16.283], [1.981, 6.785, 23.372], [8.065, 6.748, 19.747], [1.874, 8.732, 19.42], [4.641, 1.543, 22.271], [9.548, 8.492, 20.108], [6.079, 1.548, 23.794], [4.372, 1.544, 20.14], [6.983, 8.469, 19.899], [4.649, 8.537, 22.268], [7.382, 10.007, 16.066], [5.757, 10.292, 21.984], [1.438, 3.339, 17.833], [1.982, 3.289, 23.37], [5.763, 6.788, 21.97], [5.75, 8.869, 16.261], [5.391, 5.008, 17.81], [6.344, 1.361, 16.264], [0.772, 2.006, 15.038], [3.064, 7.159, 15.773], [9.382, 3.199, 18.057], [9.032, 1.025, 15.933], [4.858, 4.096, 14.0], [3.568, 4.884, 15.944], [7.96, 2.968, 16.26], [0.146, 8.556, 18.068], [6.812, 3.22, 18.052], [6.891, 10.206, 18.147], [7.139, 4.993, 15.927], [3.863, 0.059, 15.56], [5.85, 10.437, 11.32], [1.555, 3.962, 15.454]]}, "structure_after_r2SCAN": {"cell_angstrom": [10.5, 10.5, 29.0], "elements": "Si Si Si O Si O Si O O O O Si Si Si Si O O Si O Si Si O O Si O Si O O Si O O Si O Si O Si Si O Si Si Si O O O O O O O O Si O O O O Si O O O O O O O O O O O O O O O O O O Hf Hf O O O O O O O O O Hf O O O O O O O O Hf O O O Hf O Hf O O Hf O Hf Hf Hf O O O Hf O O Hf Hf O O Hf O O Hf Hf O O O Hf Hf O O Hf Hf O Hf O O O O Hf Hf O O Hf O O Ho O O Tl O O Tl O Ho Ho O O O Tl Tl Ho", "tags": "1011110001110111010111011010011010000100011100000101010010010000010101112111121121112221222121112212112211222222221122221121211112112121121212211111111111111111", "positions_angstrom": [[3.0, 7.097, 11.157], [4.583, 10.281, 6.116], [5.718, 6.176, 11.003], [7.722, 9.562, 14.202], [9.038, 9.212, 13.379], [8.416, 3.928, 10.057], [7.96, 3.932, 8.502], [3.571, 0.845, 5.359], [2.392, 4.998, 7.621], [0.803, 0.43, 11.197], [5.941, 6.985, 9.626], [8.651, 6.582, 11.875], [2.43, 1.911, 5.875], [1.749, 9.888, 10.366], [4.644, 3.2, 10.503], [2.864, 0.389, 9.672], [4.439, 0.126, 7.719], [1.878, 4.335, 11.728], [9.932, 1.533, 7.375], [9.54, 3.822, 11.225], [9.723, 0.824, 11.218], [4.492, 6.905, 11.808], [4.771, 2.489, 8.897], [0.336, 0.058, 15.372], [5.474, 4.627, 10.607], [3.667, 1.329, 8.521], [3.19, 6.608, 9.628], [2.744, 3.464, 5.447], [8.448, 7.494, 6.673], [9.108, 7.637, 12.992], [2.543, 8.688, 11.218], [3.612, 7.319, 6.404], [1.685, 3.805, 13.229], [7.721, 10.218, 5.935], [0.664, 5.128, 5.755], [2.115, 6.365, 8.452], [6.062, 6.389, 8.142], [9.446, 2.306, 11.868], [2.249, 4.91, 5.996], [8.604, 1.15, 8.228], [9.87, 1.815, 5.771], [3.108, 3.679, 10.852], [0.633, 9.001, 9.531], [9.17, 7.231, 10.479], [9.361, 3.34, 5.434], [0.924, 1.578, 5.306], [7.606, 2.42, 8.044], [9.434, 7.773, 7.951], [8.337, 8.736, 5.633], [10.218, 7.657, 9.322], [4.711, 6.505, 7.282], [5.229, 2.168, 11.55], [7.852, 10.403, 7.548], [8.952, 10.162, 12.029], [9.651, 4.77, 6.177], [9.295, 4.494, 7.75], [0.682, 6.379, 9.143], [6.132, 10.405, 5.59], [3.072, 6.178, 5.347], [9.212, 5.084, 12.216], [4.128, 8.732, 5.817], [7.008, 7.414, 7.367], [8.808, 6.131, 5.843], [6.715, 4.896, 8.132], [2.352, 7.602, 7.413], [10.427, 9.53, 14.17], [8.712, 0.802, 5.192], [2.028, 6.005, 11.846], [2.51, 1.845, 7.503], [9.03, 0.839, 9.744], [7.037, 6.41, 11.903], [0.575, 4.013, 10.775], [7.992, 0.728, 23.439], [2.413, 5.981, 19.281], [7.716, 9.456, 19.484], [0.712, -0.748, 16.779], [3.857, 7.748, 19.836], [7.961, 2.479, 21.485], [1.343, 0.582, 19.227], [1.274, 4.179, 19.575], [0.307, 7.714, 23.513], [6.478, 4.292, 19.621], [9.064, 4.193, 19.858], [1.022, 5.825, 17.66], [4.116, 4.216, 21.969], [7.995, 7.72, 23.449], [7.959, 9.467, 21.493], [8.759, 9.601, 17.696], [5.236, 2.47, 21.673], [2.746, 0.721, 23.451], [7.964, 5.978, 21.483], [6.574, 0.809, 19.649], [-0.009, 5.973, 21.684], [2.46, 2.443, 19.264], [6.459, 5.987, 17.573], [3.748, 6.223, 17.764], [2.747, 7.711, 23.439], [6.705, 5.969, 23.065], [3.738, 4.218, 19.611], [9.371, 4.224, 21.97], [3.742, 2.194, 17.754], [9.632, 4.256, 16.029], [6.7, 2.474, 23.065], [2.712, 5.95, 21.491], [5.16, 7.708, 18.037], [2.622, 9.465, 19.376], [9.372, 7.719, 21.982], [2.706, 9.473, 21.494], [2.707, 2.461, 21.485], [2.745, 4.207, 23.445], [9.372, 0.722, 21.977], [0.305, 0.722, 23.507], [0.302, 4.222, 23.503], [6.703, 9.471, 23.073], [8.026, 5.639, 16.171], [8.95, 5.822, 17.967], [-0.016, 2.472, 21.687], [1.456, 9.468, 23.082], [5.556, 7.717, 23.497], [-0.015, 9.469, 21.699], [7.537, 2.617, 19.467], [-0.192, 4.203, 18.166], [5.55, 4.22, 23.494], [9.182, 0.606, 19.806], [7.992, 4.228, 23.436], [-0.309, 0.786, 18.023], [5.211, 0.77, 18.111], [3.832, 9.5, 17.751], [8.621, 7.518, 15.966], [1.455, 5.964, 23.076], [7.571, 5.932, 19.464], [1.391, 7.896, 19.155], [4.115, 0.721, 21.975], [9.081, 7.802, 19.764], [5.553, 0.727, 23.498], [3.88, 0.716, 19.837], [6.504, 7.639, 19.617], [4.123, 7.715, 21.972], [7.341, 9.248, 16.147], [5.231, 9.471, 21.688], [0.947, 2.53, 17.61], [1.456, 2.468, 23.074], [5.237, 5.966, 21.674], [5.748, 8.076, 16.051], [4.849, 4.208, 17.636], [6.301, 0.572, 16.093], [1.467, 1.119, 14.938], [2.553, 6.455, 15.595], [8.888, 2.452, 17.935], [9.491, 0.898, 15.895], [4.749, 4.112, 13.801], [3.23, 4.156, 15.819], [7.707, 2.293, 16.028], [-0.311, 7.74, 17.798], [6.326, 2.52, 17.748], [6.304, 9.461, 18.041], [6.822, 4.2, 15.456], [3.996, -0.667, 15.084], [5.805, 10.415, 11.448], [1.362, 3.24, 15.308]]}, "notes_on_the_results": {"known_limit": "Where our DFT code holds a lanthanide's 4f shell in the core, it uses pslibrary's PAW files with an added f projector. That projector was set by agreement with VASP, so a repeat in VASP isn't wholly independent. "}, "run_times": ["melt and quench of 2 cells with the learned potential PET-MAD, 64 runs (160 atoms): 2,707 to 10,926 s each on 4 vCPUs (AMD EPYC, Intel Xeon).", "r²SCAN relaxation in our DFT code, 126 runs (160 atoms): 123 to 1,698 s each on 16 vCPUs (AMD EPYC, Intel Xeon).", "HSE06 single point in our DFT code, 4 runs (160 atoms): 469 to 783 s each on 16 vCPUs (AMD EPYC, Intel Xeon)."]}